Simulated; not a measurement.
{"formula": "SnVS3", "space_group": "Pnma", "property": "magnetic moments under pressure", "method": {"name": "r²SCAN+rVV10, from cells of slightly less and more volume with the shape and atoms relaxed, at 0 K", "program": "dft", "known_error": "In our tests of r²SCAN on three strongly magnetic metals, the net moment's fall with pressure was within 12% of the measured one in two of them, but three times too small in YFe₂, and in 29 crystals whose d ln m/d ln V was 1 or more, another meta-GGA found no magnetic order in half, and typically differed by a factor of two in the rest."}, "notes": ["The values leave out spin–orbit coupling.", "The remaining notes are on the crystal's structure and ground state.", "Without a U, r²SCAN+rVV10 can turn an insulating sulfide or selenide with moments into a metal, as r²SCAN did GaV₄S₈ in our tests, though most such metals had no gap in HSE06 either.", "r²SCAN+rVV10 can give a metal moments that are too large, or that the real one lacks, and can choose the wrong order."], "values": {"log_moment_slope_with_log_volume": 0.08, "hydrostatic_bulk_modulus_GPa": 38.9}, "structure": {"cell": {"a": 8.552, "b": 3.621, "c": 13.01}, "sites": [["Sn", "4c", 0.0292, 0.25, 0.1599], ["V", "4c", 0.1471, 0.25, 0.5366], ["S", "4c", 0.0045, 0.25, 0.3885], ["S", "4c", 0.1812, 0.25, 0.9832], ["S", "4c", 0.2728, 0.25, 0.7055]], "relaxed_in": "r²SCAN+rVV10", "starting_structure": "a calculated one from the Alexandria database"}, "ground_state": {"method": "r²SCAN+rVV10", "program": "dft", "energy_above_hull_meV_per_atom": 92, "magnetic_order": "ferromagnetic"}, "notes_on_the_results": {"notes": ["With 2% less and more volume (steps of 0.02 in ln V), and the shape and atoms relaxed, in the same magnetic order, the pressure changes by +0.85 and −0.71 GPa, which is a bulk modulus of 38.9 GPa. Each 1% of volume changes a by 0.40%, b by 0.18% and c by 0.42%.", "The integral of the spin density's size, which is 0.44 μB per atom, changes by −0.34% when squeezed and by −0.01% when stretched, so d ln m/d ln V is 0.08. The net moment changes by +0.024 and −0.017 μB per formula unit."]}, "run_times": {"this_property": ["r²SCAN+rVV10 relaxation in a fixed cell, 8 runs (20 atoms, 240 k-points, spin-polarised): from 37 s (3 steps) to 3.5 min (5 steps) on 16 vCPUs, summing to 11 min."]}}